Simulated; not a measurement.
{"formula": "Ga2GeSe", "space_group": "I-42d", "property": "electronic permittivity and Born charges", "method": {"name": "HSE06 perturbation theory, with the ions held, on the structure from r²SCAN", "program": "dft", "known_error": "In our tests of HSE06 on 19 crystals without moments, the electronic permittivity was typically 2% from the measured one, and at worst 35% too low."}, "notes": ["The structure's stability wasn't tested in HSE06."], "caution": "Some of these results are doubtful; see the notes after them.", "structure": {"cell": {"a": 5.728, "c": 11.581}, "sites": [["Ga", "8d", 0.2283, 0.25, 0.125], ["Ge", "4a", 0, 0, 0], ["Se", "4b", 0, 0, 0.5]], "relaxed_in": "r²SCAN", "starting_structure": "a calculated one from the Alexandria database"}, "values": {"electronic_permittivity": null, "refractive_index": null, "principal_refractive_indices": null, "birefringence": null, "reflectance_below_the_gap": null, "electronic_polarisability_Å3_per_formula_unit": null, "electronic_permittivity_tensor": null, "born_charges_e": null}, "ground_state": {"method": "r²SCAN", "program": "dft", "energy_above_hull_meV_per_atom": 0, "magnetic_order": "none"}, "notes_on_the_results": {"notes": ["The numbers that follow are only as calculated, and are too unsure to count as results. The response to a field didn't converge with the k-points of our usual mesh, and no finer one was run.", "Electronic permittivity ε∞, with the ions held: 10.53 in the plane of a and b and 10.99 along c, with a mean of 10.68. Well below the gap and above the vibrations, the mean gives a refractive index of 3.268, and the birefringence is 0.070, with the higher index for a field along c.", "Born charges in e, as means over directions: Ga +2.09 (principal values +1.81, +2.15 and +2.30), Ge −1.04, Se −3.14.", "Where the gap without exact exchange is narrow or closed, as it is here, HSE06's electronic permittivity can be far off.", "The remaining notes are on the crystal's structure and ground state.", "At its size, the gap in r²SCAN is typically 20 to 40% too narrow, by our tests, and can be under half the real one."]}, "run_times": {"this_property": ["HSE06 single point (8 atoms, 75 k-points): 64 s on 16 vCPUs (AMD EPYC).", "HSE06 DFPT permittivity and Born charges with their ground state (8 atoms, 75 k-points): 19 min on 16 vCPUs (AMD EPYC).", "Together these used 5.4 vCPU-hours."]}}